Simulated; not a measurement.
{"formula": "CdSe", "space_group": "P6_3mc", "property": "a dopant's or impurity's charge states, levels and formation energy", "of": {"defect": "Mn on Cd's site"}, "series": ["Guests on Cd's site in CdSe (P6_3mc)", "Mn on Cd's site in different crystals"], "results": {"r²SCAN+rVV10": {"method": {"name": "r²SCAN+rVV10 supercell at one k-point, searched from several starting structures in PBEsol, corrected for its size, and set against HSE06's band edges, with the energies of the states that are stable or nearly so from a larger supercell of 96 atoms at four k-points", "program": "VASP 6.6.1 for the supercells and the alignment of the band edges, and our DFT code for the host's permittivities, gap in HSE06 and competing phases, with our own scripts for the search, the relaxations and the size correction", "known_error": "As it's run here, against 45 measured levels of 3d metals on a site (19 in Si or Ge), this method was 0.21 eV off on average, or 17% of the gap (101% at worst), and mostly too high, where guessing mid-gap is 24% off. Any that it didn't find in the gap (8) count as at its edge. That missed our pass mark, since it often mistook the change from one guest to another. As it's run here, 30 levels of 3d metals were 0.19 eV from measured ones on average, or 22% of their mean depth, and mostly too high. Any that it didn't find in the gap (1) count as at its edge. The tests of the method as it's run here weren't blind: the calculation, and our rules for which values count, were refined after results on those cases had been seen, though nothing was fitted to them. With earlier builds and no larger supercell, a blind test passed our mark on 28 levels of Ti to Cu, nearly all in tetrahedral semiconductors, whose depths were 0.18 eV from measured ones on average (21% of the mean depth), though both in gaps of over 3.5 eV were 0.8 eV too high. Formation energies were checked only for 8 interstitial 3d metals in Si, and were 0.43 eV (16%) from measured ones on average, and mostly too low.", "formation_energies": "They are VASP's, all raised by 0.04 eV, which is our DFT code's difference from it on single points at a charge of 0, each with its own elements. That is because VASP's PAW files here are lighter."}, "values": {"host_band_gap_in_HSE06_eV": 1.58, "stable_charges": [0], "further_charges_may_be_stable": true, "transition_levels": [], "formation_energy_with_fermi_level_at_valence_band_top_eV": {"+2": 0.69, "+1": 0.24, "0": 0.11}, "formation_energy_with_fermi_level_in_mid_gap_eV": 0.11, "growth_for_these_energies": {"favours_the_defect": "most", "chemical_potentials_from_elements_at_0_K_eV": {"Mn": -0.54, "Cd": 0.0}, "in_equilibrium_with": ["solid MnSe from the Materials Project"]}, "unpaired_electrons": {"0": 5}}, "bader_charges": {"method": "Bader's partition of r²SCAN+rVV10's density in our DFT code, on VASP's structures and spins, in units of e. They are usually much smaller than formal charges.", "by_the_cell's_charge": {"0": {"guest": 1.14, "atom_that_it_replaces": 0.82, "nearest_neighbours": [{"element": "Se", "count": 4, "mean_charge": -0.9, "in_the_perfect_crystal": -0.82}]}}}, "second_code": {"method": "Our DFT code repeated the stable states in r²SCAN+rVV10 as single points on VASP's structures and spins, with its own PAW files and its own energies of the elements. It then searched each for a lower electronic state, with the spin free and the atoms held. The structures, the band edges, any change in a larger supercell and any hydrogen-like estimate are taken from the first calculation, so those aren't checked.", "formation_energy_from_the_elements_in_mid_gap": {"VASP_eV": -0.46, "dft_eV": -0.42, "difference_as_percent": 8.6}, "search_by_charge": {"0": "It found no state more than 0.05 eV lower."}}}, "HSE06": {"method": {"name": "HSE06 supercell at one k-point, with the atoms relaxed from where r²SCAN+rVV10 left them after a search in PBEsol, and corrected for its size, with r²SCAN+rVV10's changes of energy in a larger supercell of 96 atoms at four k-points", "program": "Our DFT code, after the semilocal runs in VASP 6.6.1, with our own scripts for the search, the relaxations and the size correction", "known_error": "As it's run here, against 45 measured levels of 3d metals on a site (19 in Si or Ge), this method was 0.18 eV off on average, or 16% of the gap (101% at worst), where guessing mid-gap is 24% off. Any that it didn't find in the gap (7) count as at its edge. That missed our pass mark, since it often mistook the change from one guest to another. As it's run here, 30 levels of 3d metals were 0.18 eV from measured ones on average, or 21% of their mean depth. Any that it didn't find in the gap (5) count as at its edge. The tests of the method as it's run here weren't blind: the calculation, and our rules for which values count, were refined after results on those cases had been seen, though nothing was fitted to them."}, "values": {"host_band_gap_eV": 1.58, "stable_charges": [0], "transition_levels": []}}, "DD-RSH-CAM": {"method": {"name": "DD-RSH-CAM supercell at one k-point, with the atoms relaxed from where r²SCAN+rVV10 left them after a search in PBEsol, and corrected for its size, with r²SCAN+rVV10's changes of energy in a larger supercell of 96 atoms at four k-points", "program": "Our DFT code, after the semilocal runs in VASP 6.6.1, with our own scripts for the search, the relaxations and the size correction", "known_error": "As it's run here, against 42 measured levels of 3d metals on a site (19 in Si or Ge), this method was 0.23 eV off on average, or 19% of the gap (89% at worst), where guessing mid-gap is 24% off. Any that it didn't find in the gap (7) count as at its edge. That missed our pass mark, since it often mistook the change from one guest to another. It gave no value for 3 more. As it's run here, 27 levels of 3d metals were 0.44 eV from measured ones on average, or 51% of their mean depth. We count that as a miss. Any that it didn't find in the gap (7) count as at its edge. It gave no value for 3 more, which may be the harder ones. The tests of the method as it's run here weren't blind: the calculation, and our rules for which values count, were refined after results on those cases had been seen, though nothing was fitted to them."}, "values": {"host_band_gap_eV": 2.1, "stable_charges": [0], "transition_levels": []}}}, "agreement": "The functionals r²SCAN+rVV10, HSE06 and DD-RSH-CAM agree that this defect stays neutral, with no donor or acceptor level. Further charges may be stable in r²SCAN+rVV10. These results aren't independent: the hybrids start from r²SCAN+rVV10's structures and spins, or from each other's, and try no other charge, and r²SCAN+rVV10 takes HSE06's band edges.", "formation_energy_from_the_elements_in_mid_gap": {"about": "The guest comes from its element at 0 K, and any atom that it replaces returns to its own, so no compound limits their chemical potentials. The Fermi level is in the middle of HSE06's gap, and each method has its own lowest charge there. The elements have r²SCAN's structures and magnetic orders in each method, but for weak moments and moves worth under 0.05 eV, and any change that r²SCAN found in a larger supercell is added in each. Unless it's noted otherwise, the r²SCAN and rev-vdW-DF2 values are VASP's, shifted by our DFT code's difference from it on single points in r²SCAN. The HSE06 value comes from the same code and supercells as its levels, with no dispersion forces. The rev-vdW-DF2 value comes from single points in VASP on r²SCAN's structures and spins, at each charge within 0.5 eV of the lowest in r²SCAN. HSE06's and rev-vdW-DF2's formation energies haven't been checked against measurements. HSE06's value rests on elemental Mn, and a hybrid is poorly suited to a magnetic metal.", "r²SCAN+rVV10": {"program": "VASP, shifted towards our DFT code", "charge": 0, "energy_eV": -0.42}, "HSE06": {"program": "our DFT code", "charge": 0, "energy_eV": -1.15, "by_charge_with_fermi_level_at_valence_band_top_eV": {"0": -1.15}}, "rev-vdW-DF2": {"program": "VASP, shifted towards our DFT code", "charge": 0, "energy_eV": 0.22}, "agreement": {"on_the_sign": "they disagree", "spread_eV": 1.37, "spread_as_percent_of_the_mean_size": 230}}, "explaining_quantities": {"about": "These are for the first supercell, and the charges that came out stable, except those whose energy is only an estimate. Each functional relaxes from the last one's structure, and stops once it's predicted to gain under 8 meV more (16 in r²SCAN, after its first step), so distances may be a few hundredths of an Å off its own minimum, or still the last one's. One k-point can split bonds that should be equal, by as much as 6% for a soft centre in a narrow gap, and so a splitting of that size doesn't show a real distortion. A guest's move off its site may be false too. Orbitals are Kohn–Sham ones at the supercell's one k-point, which misses the band edges, and count from that functional's own valence-band top with no correction for the cell's charge, so they aren't transition levels. The nearest atoms needn't all be bonded.", "host_band_edges_on_r²SCAN+rVV10's_structure_with_the_mean_potentials_aligned": {"r²SCAN+rVV10": {"valence_band_top_eV": 0.0, "conduction_band_bottom_eV": 1.07}, "HSE06": {"valence_band_top_eV": -0.29, "conduction_band_bottom_eV": 1.3}}, "host_static_permittivity_in_r²SCAN_principal_values": [9.4, 9.4, 9.9], "r²SCAN+rVV10": {"moments_and_shares": "within VASP's atomic spheres", "nearest_atoms_of_the_replaced_atom_Å": {"Se": [2.64, 2.64, 2.64, 2.65]}, "by_charge": {"0": {"no_atom_moved_in_this_functional": true, "nearest_atoms_Å": {"Se": [2.52, 2.52, 2.52, 2.52]}, "guest_off_its_site_Å": 0.01, "largest_move_of_a_host_atom_Å": 0.13, "the_cell's_moment_μB": 5, "moment_on_the_guest_μB": 4.37, "highest_filled_orbital": {"eV": -0.03, "percent_on_the_guest": 17}, "lowest_empty_orbital": {"eV": 2.12, "percent_on_the_guest": 6}}}}, "HSE06": {"moments_and_shares": "Hirshfeld's and Voronoi's, in our DFT code", "nearest_atoms_of_the_replaced_atom_Å": {"Se": [2.64, 2.64, 2.64, 2.65]}, "by_charge": {"0": {"nearest_atoms_Å": {"Se": [2.56, 2.56, 2.56, 2.56]}, "guest_off_its_site_Å": 0.01, "largest_move_of_a_host_atom_Å": 0.09, "the_cell's_moment_μB": 5, "moment_on_the_guest_μB": 4.62, "highest_filled_orbital": {"eV": -0.14, "percent_on_the_guest": 4}, "lowest_empty_orbital": {"eV": 2.67, "percent_on_the_guest": 2}}}}, "DD-RSH-CAM": {"moments_and_shares": "Hirshfeld's and Voronoi's, in our DFT code", "nearest_atoms_of_the_replaced_atom_Å": {"Se": [2.64, 2.64, 2.64, 2.65]}, "by_charge": {"0": {"nearest_atoms_Å": {"Se": [2.59, 2.59, 2.59, 2.59]}, "guest_off_its_site_Å": 0.01, "largest_move_of_a_host_atom_Å": 0.06, "the_cell's_moment_μB": 5, "moment_on_the_guest_μB": 4.75, "highest_filled_orbital": {"eV": -0.18, "percent_on_the_guest": 2}, "lowest_empty_orbital": {"eV": 3.21, "percent_on_the_guest": 1}}}}}, "structure": {"host": {"relaxed_in": "r²SCAN+rVV10", "relaxed_by": "our DFT code", "cell": {"a": 4.316, "c": 7.043}, "sites": [["Cd", "2b", "1/3", "2/3", 0], ["Se", "2b", "1/3", "2/3", 0.3757]], "starting_structure": "a measured one from the Crystallography Open Database"}, "defect_in_r²SCAN+rVV10": {"supercell_vectors_Å": [[8.633, 0.0, -7.043], [-4.316, 7.476, -7.043], [4.316, 7.476, 7.043]], "the_16_nearest_atoms_from_the_guest_by_charge_Å": {"0": [["Se", 0.01, 0.0, 2.52], ["Se", -2.06, -1.18, -0.84], ["Se", 0.0, 2.37, -0.84], ["Se", 2.05, -1.2, -0.84], ["Cd", -2.13, -1.23, 3.49], ["Cd", 2.14, 3.71, 0.01], ["Cd", 2.15, -1.23, 3.49], ["Cd", -2.13, -1.23, -3.5], ["Cd", 0.0, 2.47, 3.49], ["Cd", 0.01, 2.48, -3.49], ["Cd", 2.15, -1.24, -3.49], ["Cd", 4.28, -0.01, -0.03], ["Cd", -4.29, -0.01, 0.0], ["Cd", -2.15, -3.71, -0.04], ["Cd", -2.15, 3.72, -0.03], ["Cd", 2.15, -3.72, 0.0]]}}}, "notes": {"on all the methods": ["Charges from +3 to −1 were calculated, in a supercell of 48 atoms whose images lie 11.1 Å apart. There, at one mean-value k-point, away from Γ, VASP relaxed 38 defect structures with PBEsol, and then, with r²SCAN+rVV10, the best at each charge that the defect held. A relaxation stops, often at its first step in the second functional, once it is predicted to gain under 4 meV more in the first or 8 meV in the second (16 after its first step), and that gain is counted. One that runs out of steps may have up to 50 meV left. The size correction (after Kumagai and Oba) uses a static permittivity of 9.4 to 10.0 by axis. Of the structures in PBEsol, 8 began from random distortions, at charges of +1 and 0. Where PBEsol left other forms near the best there, the lowest few were relaxed in r²SCAN+rVV10 too. That stage found no clearly lower state that is counted.", "Only the nearest neighbours are listed, so longer bonds may be left out.", "Every value leaves out spin–orbit coupling, which in r²SCAN+rVV10 narrows the host's gap by 0.12 eV (11%).", "The host was relaxed with its symmetry kept. On a coarser k-mesh that both codes took, VASP's gap with the supercell's PAW files differs from our DFT code's in HSE06 by −0.005 eV (−0.3%), and in DD-RSH-CAM by +0.011 eV (+0.5%).", "DD-RSH-CAM's share of exact exchange comes from the electronic permittivity in r²SCAN, and wasn't made self-consistent. Fitted to the screening in the random-phase approximation on r²SCAN's bands, its inverse range is 1.19 Å⁻¹.", "The search can still miss a lower structure. In 91 settled defects of a random sample, twelve further random starting structures at each charge that they held lowered the least energy at some Fermi level by over 0.1 eV in 11, in r²SCAN's first supercell. The median of those falls was 0.4 eV (17% of the gap), and the largest 1.9 eV. Counting unstable charges too, 27 of 424 states fell by over 0.1 eV. This record's values include no such further random structures.", "To scale any error here, 0.1 eV is 6.3% of this crystal's gap in HSE06. The tests and other runs of ours that the methods' notes cite mostly used earlier builds of the programs."], "on r²SCAN+rVV10": ["Aligned by the mean electrostatic potential, HSE06's valence-band top lies 0.29 eV below r²SCAN+rVV10's, and its conduction-band bottom 0.22 eV above r²SCAN+rVV10's, whose gap is 1.07 eV with the supercell's settings. Unless it is said below, a deep level stays put while those edges move, so its depth changes by that edge's shift.", "With r²SCAN+rVV10, VASP also relaxed the states that are stable or nearly so in a larger supercell, of 96 atoms whose images lie 14.1 Å apart, and corrected them likewise. That changed their energies by −0.05 eV at +1 and 0.00 eV at 0. In that cell they and the perfect crystal were last relaxed with four k-points in place of one, which by itself changed their energies by up to 0.01 eV, except that a state with a trapped or a widely spread carrier kept one, and takes that change from a state without it. The results include those changes, while the structures are the first cell's. Any other charge takes the change of the nearest one that was repeated. Counting from the valence-band top, the first cell alone gave no level in the gap.", "The defect is neutral at every Fermi level, with no level in the gap. No positive state was found to be stable in the gap (though the crossing (+1/0) lies only 0.12 eV inside the valence band).", "At a charge of 0, with five unpaired electrons and 97% of the atoms' spin on one Mn, it has 4 Se at 2.52 Å, where Cd had 4 Se at 2.64 Å.", "Where Mn has a partly filled d or f shell, its levels are less sure, since r²SCAN misplaces such a shell. At a charge of +1 the defect misses being stable only because an empty level with a wide orbital is taken to move with the valence-band top. If that level is really the defect's own, the defect may turn positive in the gap after all.", "No formation energy is given at a charge of −1, where the spin that lay lowest in PBEsol had some of its charge in a band, so that the one that was kept may be an excited state.", "At a charge of +2 and +1, where it isn't stable, the last carriers may be the band's own, which only so small a cell holds near the defect.", "The chemical potentials rest on energies at 0 K in r²SCAN+rVV10, by our DFT code, of the elements, the host and any competing phases, each relaxed within its symmetry and searched for lower magnetic states in small cells. Those phases were picked from lists of known and predicted crystals by earlier calculations and learned potentials' estimates, so one may have been missed. Unmeasured cells that seem to be only the host with a little of the guest weren't counted.", "The formation energy depends only on the difference between the two chemical potentials, and other pairs may give the same."], "on HSE06": ["Our DFT code then relaxed the perfect cell and five of the defect's structures in HSE06, on the same lattice but without dispersion forces. The perfect cell's atoms hardly moved. The valence-band top and the gap of 1.58 eV are HSE06's by our DFT code for the crystal's own cell, whose atoms were relaxed likewise, but on a k-mesh and with its symmetry kept. That hardly changed the gap.", "At each structure's end our DFT code searched for a lower electronic state, with the net spin free. The atoms were held in that search, so it can miss a state that is lower only once they have moved. At a charge of −1 it found a state 3.54 eV lower, with a net moment of 4.0 μB, which isn't counted, since a carrier is in a band or a wide orbital there, which gains too much by exchange with itself in so small a cell.", "With r²SCAN+rVV10, VASP also relaxed the states that are stable or nearly so in a larger supercell, of 96 atoms whose images lie 14.1 Å apart, and corrected them likewise. That changed their energies by −0.05 eV at +1 and 0.00 eV at 0. In that cell they and the perfect crystal were last relaxed with four k-points in place of one, which by itself changed their energies by up to 0.01 eV, except that a state with a trapped or a widely spread carrier kept one, and takes that change from a state without it. HSE06 wasn't run in that cell, and its energies at those charges are given the same changes. Any other charge takes the change of the nearest one that was repeated.", "The defect is neutral at every Fermi level, with no level found in the gap. No positive state was found to be stable in the gap (though the crossing (+1/0) lies only 0.10 eV inside the valence band). No negative state was found to be stable in the gap.", "Counting from the valence-band top, the study from r²SCAN+rVV10's energies, in the same gap, has no level in the gap.", "At a charge of 0, with five unpaired electrons and 92% of the atoms' spin on one Mn, it has 4 Se at 2.56 Å, where Cd had 4 Se at 2.64 Å.", "In HSE06 some of the charge is in a band at a charge of +2, so that state is left out.", "The defect's own relaxation in HSE06 gained 0.03 eV at +1, 0.03 eV at 0 and 0.12 eV at −1.", "Where Mn has a partly filled d or f shell, its levels are less sure, since its starting structures and spins come from semilocal functionals, and a hybrid too can misplace such a shell."], "on DD-RSH-CAM": ["Our DFT code then relaxed the perfect cell and five of the defect's structures in DD-RSH-CAM, on the same lattice but without dispersion forces. The perfect cell's atoms hardly moved. The valence-band top and the gap of 2.10 eV are DD-RSH-CAM's by our DFT code for the crystal's own cell, whose atoms were relaxed likewise, but on a k-mesh and with its symmetry kept. That hardly changed the gap. DD-RSH-CAM's share of exact exchange falls from 100% at short range to 16% at long range, which is the inverse of the crystal's electronic permittivity, and is half way between at 0.4 Å.", "At each structure's end our DFT code searched for a lower electronic state, with the net spin free. The atoms were held in that search, so it can miss a state that is lower only once they have moved. At a charge of −1 it found a state 5.20 eV lower, with a net moment of 4.0 μB, which isn't counted, since a carrier is in a band or a wide orbital there, which gains too much by exchange with itself in so small a cell.", "With r²SCAN+rVV10, VASP also relaxed the states that are stable or nearly so in a larger supercell, of 96 atoms whose images lie 14.1 Å apart, and corrected them likewise. That changed their energies by −0.05 eV at +1 and 0.00 eV at 0. In that cell they and the perfect crystal were last relaxed with four k-points in place of one, which by itself changed their energies by up to 0.01 eV, except that a state with a trapped or a widely spread carrier kept one, and takes that change from a state without it. DD-RSH-CAM wasn't run in that cell, and its energies at those charges are given the same changes. Any other charge takes the change of the nearest one that was repeated.", "The defect is neutral at every Fermi level, with no level found in the gap. No positive state was found to be stable in the gap. No negative state was found to be stable in the gap.", "Counting from the valence-band top, the study from r²SCAN+rVV10's energies, in HSE06's gap of 1.6 eV, has no level in the gap.", "At a charge of 0, with five unpaired electrons and 95% of the atoms' spin on one Mn, it has 4 Se at 2.59 Å, where Cd had 4 Se at 2.64 Å.", "In DD-RSH-CAM some of the charge is in a band at a charge of +2 and +1, so those are left out.", "The defect's own relaxation in DD-RSH-CAM gained 0.06 eV at 0 and 0.48 eV at −1.", "Where Mn has a partly filled d or f shell, its levels are less sure, since its starting structures and spins come from semilocal functionals, and a hybrid too can misplace such a shell.", "These further numbers aren't settled. A state at a charge of +1 isn't counted, since some of the charge is in a band. If it is counted, then by DD-RSH-CAM's own states, at +2, +1, 0 and −1, (+1/0) lies 0.04 eV above the valence-band top. The energy of so spread a hole depends on the cell. At its one k-point, the perfect crystal's highest filled level lies 0.20 eV below the valence-band top, and the hole gains up to 0.26 eV by exchange with itself."]}, "run_times": ["HSE06 single point, with a search for lower states, in our DFT code (48 atoms): 310 s on 8 vCPUs (AMD EPYC).", "HSE06 relaxation, with a search for lower states, in our DFT code, 6 runs (48 atoms): 175 to 1,633 s each on 8 vCPUs (AMD EPYC, Intel Xeon).", "HSE06 band edges of the host in our DFT code (4 atoms): 23 s on 16 vCPUs (Intel Xeon).", "HSE06 relaxation of the host's own cell in our DFT code (4 atoms): 55 s on 8 vCPUs (Intel Xeon).", "DD-RSH-CAM single point, with a search for lower states, in our DFT code (48 atoms): 1,063 s on 8 vCPUs (Intel Xeon).", "DD-RSH-CAM relaxation, with a search for lower states, in our DFT code, 6 runs (48 atoms): 172 to 3,371 s each on 8 vCPUs (AMD EPYC, Intel Xeon).", "DD-RSH-CAM band edges of the host in our DFT code (4 atoms): 14 s on 16 vCPUs (AMD EPYC).", "DD-RSH-CAM relaxation of the host's own cell in our DFT code (4 atoms): 51 s on 8 vCPUs (Intel Xeon).", "HSE06 single point of a reference in our DFT code, 2 runs (2 to 29 atoms): 22 to 716 s each on 8 vCPUs (AMD EPYC).", "r²SCAN+rVV10 single point, with a search for lower states, in our DFT code, 2 runs (48 atoms): 109 to 247 s each on 8 vCPUs (Intel Xeon).", "r²SCAN+rVV10 single point of a reference in our DFT code, 2 runs (2 to 29 atoms): 5 to 79 s each on 8 vCPUs (AMD EPYC)."]}